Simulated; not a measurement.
{"formula": "NaCuZrS3", "space_group": "Cmcm", "property": "point defect", "of": {"defect": "Cu vacancy"}, "method": {"name": "HSE06 supercell at one k-point, with the atoms held where r²SCAN left them after a search in PBEsol, and corrected for its size", "program": "VASP 6.6.1, with our DFT code for the band gap and the permittivities, and pydefect 0.10.1 for the correction"}, "notes": ["Charges from +1 to −1 were calculated, in a supercell of 60 atoms whose images lie 9.8 Å apart. There, at one mean-value k-point, away from Γ, VASP relaxed seven defect structures with PBEsol, and then, with r²SCAN, the best at each charge that the defect held. A relaxation stops, often at its first step in the second functional, once it is predicted to gain under 4 meV more in the first or 8 meV in the second, and that gain is counted. One that runs out of steps may have up to 50 meV left. The size correction (after Kumagai and Oba) uses a static permittivity of 10 to 69 by axis.", "A shallow level's depth isn't the hybrid's own, since the model takes its mass and permittivity from the study in r²SCAN.", "The remaining notes are on the crystal's structure and ground state.", "r²SCAN puts Cu's and Ag's filled d levels too high, so such a compound's gap is typically 0.6 to 1.1 eV too narrow, and can close."], "caution": "Some of these results are doubtful; see the notes after them.", "structure": {"cell": {"a": 3.704, "b": 12.969, "c": 9.782}, "sites": [["Na", "4c", 0, 0.2501, 0.25], ["Cu", "4c", 0, 0.5302, 0.25], ["Zr", "4a", 0, 0, 0], ["S", "4c", 0, 0.9229, 0.25], ["S", "8f", 0, 0.3693, 0.5604]], "relaxed_in": "r²SCAN", "starting_structure": "a calculated one from the Materials Project"}, "values": {"host_band_gap_eV": 1.4, "stable_charges": [0, -1], "transition_levels": [{"charges": "0/-1", "above_valence_band_eV": 0.0, "below_conduction_band_eV": 1.4, "kind": "shallow acceptor"}]}, "ground_state": {"method": "r²SCAN", "program": "our DFT code", "energy_above_hull_meV_per_atom": 0, "magnetic_order": "none"}, "notes_on_the_results": {"notes": ["VASP then ran HSE06 on three of the defect's structures and on the perfect cell, with the atoms held. Those are the states that were stable in r²SCAN or might become so, and the hybrid hasn't tested any other charge. The valence-band top is the perfect cell's highest level, moved by r²SCAN's step from its k-point to the true top, and the gap of 1.4 eV is HSE06's by our DFT code.", "As the Fermi level rises through the gap, the defect's charge goes from 0 to −1. (0/−1) is shallow: no deeper state of its hole was found, and a hydrogen-like model with a calculated band mass of 0.61 free-electron masses binds it by under 0.01 eV. No positive state was found to be stable in the gap (though the crossing (+1/−1) lies only 0.03 eV inside the valence band).", "Counting from the valence-band top, the study from r²SCAN's energies, in the same gap, has (0/−1) shallow, under 0.01 eV from the valence-band top by a hydrogen-like model.", "At a charge of −1, its 4 nearest S (at first 2.27 to 2.32 Å away) move by under 0.05 Å on average.", "In HSE06 some of the charge is in a band at a charge of 0, so that state is left out.", "These further numbers aren't settled. A state at a charge of 0 isn't counted, since some of the charge is in a band. If it is counted, then by HSE06's own states, at +1, 0 and −1, (0/−1) lies 0.15 eV inside the valence band. The energy of so spread a hole depends on the cell. At its one k-point, the perfect crystal's highest filled level lies 0.33 eV below the valence-band top, and the hole gains up to 0.11 eV by exchange with itself."], "on_the_method": {"known_error": "This sort of defect wasn't checked systematically, but donors' levels deeper than 0.1 eV were 0.3 eV from measured ones on average, and anion vacancies' 0.5 eV."}}, "run_times": {"this_property": ["Our DFT code, r²SCAN single point (12 atoms, 48 k-points): 5 s on 4 vCPUs (AMD EPYC).", "Our DFT code, HSE06 single point with band energies (12 atoms, 96 k-points, bands at 1 k-point): 95 s on 16 vCPUs (AMD EPYC).", "Our DFT code, r²SCAN single point with band energies (12 atoms, 96 k-points, bands at 4 k-points): 12 s on 4 vCPUs (AMD EPYC).", "Our DFT code, r²SCAN DFPT Γ-point phonons, permittivity and Born charges with their ground state (12 atoms, 120 k-points, 675-point k-mesh for the density and further k-points of its own for the field's response): 2.2 min on 16 vCPUs (AMD EPYC).", "pydefect, finite-size charge corrections, 8 runs: 3 s each on 4 vCPUs (AMD EPYC), summing to 24 s.", "Its runs, timed or not, include those on the perfect crystal, and the semilocal search for the defect's structures."]}}